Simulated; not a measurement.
{"formula": "K2SrP4O12", "space_group": "I-4", "property": "point defect", "of": {"defect": "La on Sr's site"}, "method": {"name": "HSE06 supercell at one k-point, with the atoms held where r²SCAN left them after a search in PBEsol, and corrected for its size", "program": "VASP 6.6.1, with our DFT code for the band gap and the permittivities, and pydefect 0.10.1 for the correction", "known_error": "Twenty donors' levels were 0.13 eV from measured ones on average, but the eight deeper than 0.1 eV were 0.3 off and the worst 1.2."}, "notes": ["Charges from +1 to −1 were calculated, in a supercell of 76 atoms whose images lie 10.5 Å apart. There, at one k-point, VASP relaxed eight defect structures with PBEsol, and then, with r²SCAN, the best at each charge that the defect held. A relaxation stops, often at its first step in the second functional, once it is predicted to gain under 4 meV more in the first or 8 meV in the second, and that gain is counted. One that runs out of steps may have up to 50 meV left. The size correction (after Kumagai and Oba) uses a static permittivity of 5.5 to 6.1 by axis.", "Where La has a partly filled d or f shell, its levels are less sure, since its structures and spins are r²SCAN's, and a hybrid too can misplace such a shell.", "Only the nearest neighbours are listed, so longer bonds may be left out.", "The remaining notes are on the crystal's structure and ground state.", "The gap in r²SCAN is typically 20 to 30% too narrow, by our tests."], "caution": "Some of these results are doubtful; see the notes after them.", "structure": {"cell": {"a": 7.441, "c": 10.164}, "sites": [["K", "4e", 0, 0, 0.1737], ["Sr", "2c", 0, 0.5, 0.25], ["P", "8g", 0.1586, 0.2193, 0.5338], ["O", "8g", 0.0535, 0.8045, 0.5651], ["O", "8g", 0.1134, 0.6926, 0.0415], ["O", "8g", 0.1887, 0.7521, 0.3369]], "relaxed_in": "r²SCAN", "starting_structure": "a measured one from the Crystallography Open Database"}, "values": {"host_band_gap_eV": 7.64, "stable_charges": null, "transition_levels": [{"charges": "+1/0", "above_valence_band_eV": null, "below_conduction_band_eV": null}]}, "ground_state": {"method": "r²SCAN", "program": "our DFT code", "energy_above_hull_meV_per_atom": 0, "magnetic_order": "none"}, "notes_on_the_results": {"notes": ["VASP then ran HSE06 on two of the defect's structures and on the perfect cell, with the atoms held. Those are the states that were stable in r²SCAN or might become so, and the hybrid hasn't tested any other charge. The valence-band top is the perfect cell's highest level, moved by r²SCAN's step from its k-point to the true top, and the gap of 7.6 eV is HSE06's by our DFT code.", "The study in r²SCAN has these doubts. At a charge of 0 the electron settles on La, whose empty 4f levels r²SCAN puts too low, so that charge's energy and levels aren't settled. The hybrid ran only on its structures, so a level beside a charge of 0 isn't settled here either.", "As the Fermi level rises through the gap, the defect's charge seems to go from +1 to 0. (+1/0) isn't settled: at a charge of 0, the study in r²SCAN traps its electron, and the hybrid binds it less than that study does, and by under 0.6 eV if at all, on a structure from that study. It isn't known whether the defect can turn negative.", "Counting from the valence-band top, the study from r²SCAN's energies, in the same gap, has (+1/0) at 5.24 eV. Not all of that study's levels are settled.", "At a charge of +1, it has 8 O at 2.44 to 2.58 Å, where Sr had 8 O at 2.50 to 2.69 Å.", "The study in r²SCAN traps an electron 2.40 eV from the conduction-band bottom, at a charge of 0. Methods can differ by half an eV or more on such a carrier, even on one structure.", "These further numbers aren't settled. A state at a charge of 0 isn't counted, since a carrier is bound less than in the study in r²SCAN. If it is counted, then by HSE06's own states, at +1 and 0, (+1/0) lies 0.17 eV below the conduction-band bottom.", "No starting structure put a second electron into the first one's distortion, so a state with two may lie lower than any here, which would deepen its level or add one.", "HSE06 often makes so wide a gap too narrow, by a few tenths of an eV or, in the widest, by over 2 eV, so levels may lie further from one edge or both than is given, and one just inside the true gap may be missed."]}, "run_times": {"this_property": ["Our DFT code, r²SCAN single point (19 atoms, 45 k-points): 7 s on 4 vCPUs (Intel Xeon).", "Our DFT code, HSE06 single point with band energies (19 atoms, 16 k-points, bands at 1 k-point): 42 s on 16 vCPUs (Intel Xeon).", "Our DFT code, r²SCAN single point with band energies (19 atoms, 4×4×4 k-mesh, bands at 4 k-points): 13 s on 4 vCPUs (Intel Xeon).", "Our DFT code, r²SCAN DFPT Γ-point phonons, permittivity and Born charges with their ground state (19 atoms, 45 k-points): 7.2 min on 16 vCPUs (Intel Xeon).", "pydefect, finite-size charge corrections, 16 runs: 2 to 4 s each on 4 vCPUs (AMD EPYC), summing to 47 s.", "Its runs, timed or not, include those on the perfect crystal, and the semilocal search for the defect's structures."]}}